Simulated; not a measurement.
{"formula": "C5H10N3O4P", "space_group": "P-1", "property": "Bader charges", "method": {"name": "r²SCAN+rVV10, with Bader's analysis of the density", "program": "our DFT code", "known_error": "In our tests on over 100 crystals, our DFT code's and VASP's mean charges of an element differed by 0.01 e in the median, and by about 0.3 e at most, in perchlorates, where our DFT code's match a calculation with all the electrons."}, "notes": ["Sites are numbered by element in the order of the structure's list, and are given only where an element's atoms differ by 0.05 e or more.", "A Bader charge is not an oxidation state: in a salt it's usually smaller, and in an alloy it also counts how the atoms share the space.", "Our own script averages the atoms' charges, and gives any maximum of the density on a bond between two like atoms of a non-metal or metalloid to those atoms.", "The remaining notes are on the crystal's structure and ground state.", "In a crystal of molecules, the gap in r²SCAN+rVV10 was typically 35 to 45% narrower than by G₀W₀ in our tests."], "structure": {"cell": {"a": 6.09, "b": 7.199, "c": 9.87, "alpha": 99.25, "beta": 99.41, "gamma": 103.06}, "sites": [["C", "2i", 0.0179, 0.4412, 0.1986], ["C", "2i", 0.1425, 0.7746, 0.0109], ["C", "2i", 0.1983, 0.5291, 0.7865], ["C", "2i", 0.2294, 0.5407, 0.3079], ["C", "2i", 0.3841, 0.6311, 0.8897], ["H", "2i", 0.0344, 0.0895, 0.8633], ["H", "2i", 0.0738, 0.1665, 0.4706], ["H", "2i", 0.1889, 0.6185, 0.4005], ["H", "2i", 0.218, 0.4326, 0.6959], ["H", "2i", 0.2652, 0.9764, 0.1949], ["H", "2i", 0.3192, 0.4333, 0.3377], ["H", "2i", 0.3488, 0.6435, 0.2664], ["H", "2i", 0.4989, 0.8303, 0.0806], ["H", "2i", 0.4375, 0.1226, 0.4382], ["H", "2i", 0.4389, 0.3738, 0.11], ["P", "2i", 0.2794, 0.9737, 0.6476], ["O", "2i", 0.0601, 0.7985, 0.5845], ["O", "2i", 0.2921, 0.1206, 0.5522], ["O", "2i", 0.2845, 0.0542, 0.7989], ["O", "2i", 0.4907, 0.8803, 0.6477], ["N", "2i", 0.0448, 0.3237, 0.0874], ["N", "2i", 0.1241, 0.8968, 0.1214], ["N", "2i", 0.3553, 0.7522, 1.0004]], "relaxed_in": "r²SCAN+rVV10", "starting_structure": "a measured one from the Crystallography Open Database"}, "values": {"mean_charges_e": {"C": 0.56, "H": 0.34, "P": 3.87, "O": -1.51, "N": -1.34}, "charges_of_unlike_sites_e": {"C1": 0.62, "C2": 1.72, "C3": 0.05, "C4": -0.02, "C5": 0.45, "H1": 0.53, "H2": 0.67, "H3": 0.07, "H4": 0.11, "H5": 0.49, "H6": 0.06, "H7": 0.04, "H8": 0.56, "H9": 0.67, "H10": 0.16, "O1": -1.48, "O2": -1.54, "O3": -1.54, "O4": -1.48, "N1": -1.28, "N2": -1.34, "N3": -1.39}, "mean_basin_volumes_Å3": {"C": 8.5, "H": 4.0, "P": 2.9, "O": 17.4, "N": 15.1}}, "ground_state": {"method": "r²SCAN+rVV10", "program": "our DFT code", "energy_above_hull_meV_per_atom": 126, "magnetic_order": "none"}, "notes_on_the_results": {"notes": ["The remaining notes are on the crystal's structure and ground state.", "Its volume ends 6% smaller than in the measured structure from which it began. The calculation leaves out thermal and zero-point expansion.", "Another structure of this formula, in space group P-1 too, made of separate C₅H₈N₃ and H₂PO₄ groups whose atoms are bonded differently, lies 17 meV per atom below the crystal."]}, "run_times": {"this_property": ["Our DFT code, r²SCAN+rVV10 single point with Bader charges (46 atoms, 112 k-points): 65 s on 16 vCPUs (Intel Xeon)."]}}